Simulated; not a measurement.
{"formula": "Ca3GeSe4", "space_group": "Pmm2", "property": "Bader charges", "method": {"name": "r²SCAN+rVV10, with Bader's analysis of the density", "program": "our DFT code", "known_error": "In our tests on over 100 crystals, our DFT code's and VASP's mean charges of an element differed by 0.01 e in the median, and by about 0.3 e at most, in perchlorates, where our DFT code's match a calculation with all the electrons."}, "notes": ["Sites are numbered by element in the order of the structure's list, and are given only where an element's atoms differ by 0.05 e or more.", "A Bader charge is not an oxidation state: in a salt it's usually smaller, and in an alloy it also counts how the atoms share the space.", "Our own script averages the atoms' charges, and gives any maximum of the density on a bond between two like atoms of a non-metal or metalloid to those atoms.", "The remaining notes are on the crystal's structure and ground state.", "The gap in r²SCAN+rVV10 is typically 20 to 30% too narrow, by our tests."], "values": {"mean_charges_e": {"Ca": 1.49, "Ge": 0.73, "Se": -1.3}, "charges_of_unlike_sites_e": {"Se1": -1.5, "Se2": -0.95, "Se3": -1.38}, "mean_basin_volumes_Å3": {"Ca": 13.7, "Ge": 19.9, "Se": 35.2}}, "structure": {"cell": {"a": 4.109, "b": 11.747, "c": 4.18}, "sites": [["Ca", "1a", 0, 0, 0], ["Ca", "2h", 0.5, 0.2519, 0.4945], ["Ge", "1b", 0, 0.5, 0.0365], ["Se", "1c", 0.5, 0, 0.4998], ["Se", "1d", 0.5, 0.5, 0.4382], ["Se", "2g", 0, 0.2538, 0.9961]], "relaxed_in": "r²SCAN+rVV10", "starting_structure": "a calculated one from the Open Quantum Materials Database"}, "ground_state": {"method": "r²SCAN+rVV10", "program": "our DFT code", "energy_above_hull_meV_per_atom": 36, "magnetic_order": "none"}, "notes_on_the_results": {"notes": ["The remaining notes are on the crystal's structure and ground state.", "The crystal's relaxation began in space group Pm with 8 atoms in the primitive cell, and ended within 0.03 Å of the higher symmetry of space group Pmm2."]}, "run_times": {"this_property": ["Our DFT code, r²SCAN+rVV10 single point with Bader charges (8 atoms, 196 k-points): 28 s on 4 vCPUs (AMD EPYC)."]}}